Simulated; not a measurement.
{"formula": "C8H6N6O5", "space_group": "P-1", "property": "Bader charges", "method": {"name": "r²SCAN+rVV10, with Bader's analysis of the density", "program": "our DFT code", "known_error": "In our tests on over 100 crystals, our DFT code's and VASP's mean charges of an element differed by 0.01 e in the median, and by about 0.3 e at most, in perchlorates, where our DFT code's match a calculation with all the electrons."}, "notes": ["Sites are numbered by element in the order of the structure's list, and are given only where an element's atoms differ by 0.05 e or more.", "A Bader charge is not an oxidation state: in a salt it's usually smaller, and in an alloy it also counts how the atoms share the space.", "Our own script averages the atoms' charges, and gives any maximum of the density on a bond between two like atoms of a non-metal or metalloid to those atoms.", "The remaining notes are on the crystal's structure and ground state.", "In a crystal of molecules, the gap in r²SCAN+rVV10 was typically 35 to 45% narrower than by G₀W₀ in our tests."], "structure": {"cell": {"a": 6.81, "b": 8.408, "c": 10.165, "alpha": 84.6, "beta": 74.84, "gamma": 62.98}, "sites": [["C", "2i", 0.1449, 0.1446, 0.1828], ["C", "2i", 0.1536, 0.5549, 0.7209], ["C", "2i", 0.178, 0.0398, 0.2988], ["C", "2i", 0.1998, 0.0705, 0.0546], ["C", "2i", 0.2601, 0.1878, 0.4484], ["C", "2i", 0.2631, 0.8549, 0.2791], ["C", "2i", 0.2813, 0.887, 0.0428], ["C", "2i", 0.3111, 0.777, 0.1533], ["H", "2i", 0.1687, 0.1554, 0.9677], ["H", "2i", 0.209, 0.2145, 0.5577], ["H", "2i", 0.234, 0.3112, 0.3939], ["H", "2i", 0.2659, 0.597, 0.6473], ["H", "2i", 0.3746, 0.6344, 0.1416], ["H", "2i", 0.4369, 0.0898, 0.4171], ["O", "2i", 0.1167, 0.1144, 0.4223], ["O", "2i", 0.288, 0.5981, 0.3893], ["O", "2i", 0.3226, 0.9054, 0.8108], ["O", "2i", 0.3676, 0.7752, 0.4829], ["O", "2i", 0.3554, 0.6548, 0.9048], ["N", "2i", -0.0008, 0.4059, 0.8488], ["N", "2i", 0.0454, 0.3324, 0.1981], ["N", "2i", 0.1401, 0.43, 0.1177], ["N", "2i", 0.1841, 0.3908, 0.7492], ["N", "2i", 0.3086, 0.735, 0.3929], ["N", "2i", 0.3249, 0.8094, 0.9097]], "relaxed_in": "r²SCAN+rVV10", "starting_structure": "a measured one from the Crystallography Open Database"}, "values": {"mean_charges_e": {"C": 0.41, "H": 0.14, "O": -0.61, "N": -0.18}, "charges_of_unlike_sites_e": {"C1": 0.4, "C2": 1.07, "C3": 0.74, "C4": 0.03, "C5": 0.39, "C6": 0.28, "C7": 0.26, "C8": 0.08, "H1": 0.19, "H2": 0.1, "H3": 0.06, "H4": 0.21, "H5": 0.2, "H6": 0.08, "O1": -1.16, "O2": -0.48, "O3": -0.48, "O4": -0.45, "O5": -0.47, "N1": -0.09, "N2": -0.94, "N3": -0.07, "N4": -0.73, "N5": 0.4, "N6": 0.37}, "mean_basin_volumes_Å3": {"C": 9.2, "H": 5.5, "O": 15.4, "N": 10.8}}, "ground_state": {"method": "r²SCAN+rVV10", "program": "our DFT code", "energy_above_hull_meV_per_atom": 567, "magnetic_order": "none"}, "notes_on_the_results": {"notes": ["The remaining notes are on the crystal's structure and ground state.", "Its volume ends 6% smaller than in the measured structure from which it began. The calculation leaves out thermal and zero-point expansion."]}, "run_times": {"this_property": ["Our DFT code, r²SCAN+rVV10 single point with Bader charges (50 atoms, 90 k-points): 39 s on 16 vCPUs (Intel Xeon)."]}}